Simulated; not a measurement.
{"formula": "Co2SiO4", "space_group": "Pnma", "property": "band gap", "method": {"name": "HSE06, without phonons or spin–orbit coupling", "program": "dft", "known_error": "In our tests on 44 magnetic insulators of 3d metals, HSE06 missed the measured gap, mostly an edge of absorption, by 0.7 eV on average, and was usually too wide."}, "notes": ["Excitations within a partly filled d shell can absorb light far below this gap.", "The remaining notes are on the crystal's structure and ground state.", "r²SCAN+U can choose the wrong magnetic order, or give one to a crystal that really has none."], "structure": {"cell": {"a": 10.268, "b": 6.014, "c": 4.798}, "sites": [["Co", "4a", 0, 0, 0], ["Co", "4c", 0.2247, 0.25, 0.4919], ["Si", "4c", 0.4057, 0.25, 0.9271], ["O", "4c", 0.0527, 0.25, 0.715], ["O", "4c", 0.4078, 0.25, 0.2655], ["O", "8d", 0.1634, 0.5334, 0.2807]], "relaxed_in": "r²SCAN+U (U = 2.3 eV on Co)", "starting_structure": "a measured one from the Crystallography Open Database"}, "values": {"band_gap_eV": 4.14, "gap_type": "direct", "valence_top_at": "Γ", "conduction_bottom_at": "Γ", "least_direct_gap_eV": 4.14, "sizes_of_the_largest_moments_within_atomic_spheres_μB": {"Co": 2.63}}, "measured": ["Measured: ordered moment 3.37 μB (olivine, single crystal, for Co, 2.5 K, Co2 site (x,1/4,z), total moment, single-crystal neutron diffraction).", "Measured: ordered moment 3.86 μB (olivine, single crystal, for Co, 2.5 K, Co1 site (0,0,0), total moment, single-crystal neutron diffraction).", "Measured: ordered moment 3.3 μB (orthorhombic, for Co, 4.2 K)."], "ground_state": {"method": "r²SCAN+U", "program": "dft", "energy_above_hull_meV_per_atom": 0, "band_gap_eV": 3.05, "magnetic_order": "antiferromagnetic"}, "run_times": {"this_property": ["HSE06 single point with band energies (28 atoms, 16 k-points, bands at 1 k-point, spin-polarised): 8.3 min on 16 vCPUs (AMD EPYC)."]}}